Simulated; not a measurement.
{"material": "amorphous SiO₂/largely crystalline HfO₂ with an oxide layer of 75% Th and 25% Mg", "family": "dipole layers between amorphous silica and largely crystalline hafnia", "design": {"dopant": "Th", "codopant": "Mg", "share": 25}, "added_cations_1e14_per_cm2": {"Mg": 1.81, "Th": 5.44}, "method": "Learned potentials made this structure. NEP89 quenched the two films, and PET-MAD relaxed them, and then, with every mass set to 25 u, melted the middle of the stack at 5000 K, held it at 3200 K for 4.5 ps, cooled it to 1400 K in 9 ps and then to 100 K, and relaxed it. r²SCAN at 500 eV (PAW, Γ point, dipole correction) then relaxed it for up to 12 steps, towards 0.12 eV/Å. Atoms tagged 0 stayed where the potentials put them, and those tagged 2 moved as one body. The undoped stacks' and crystalline oxides' values were calculated beforehand in the DFT code, with the same PAW files. A threshold shift is the vacuum step of a blank, which is the same stack with a layer of HfO₂, less this stack's.", "check_against_measurements": "This method missed its check: for six elements, differences between mean shifts were 0.32 V off, where 0.25 was allowed and predicting no change gives 0.44. That supports a large change's direction, and not its size. The other quantities are unchecked. No measured shift was compared for Th.", "limits": "There is no silicon channel, gate metal or fixed charge, and the layer was put at the interface by hand. The potentials have no explicit long-range electrostatics. PET-MAD's energies favour large dipoles more than r²SCAN's do, so it probably exaggerates differences between layers. The slab's free faces can set its gap. The melt's height is fixed by an assumed volume for each oxide, which the added thickness mostly repeats.", "note": "This is one small glass. Its step scatters from glass to glass by 0.6 to 1.2 V, depending on the layer, so only the mean of many is a prediction. A state's shares are as the DFT code divides it among the atoms, and another division would give other shares.", "zero_of_the_shifts": "The blank only adds HfO₂ to HfO₂, which should shift nothing, yet its vacuum step lies 0.26 ± 0.05 V from that of the stack with no layer, for an unknown cause. So the zero of these shifts is unsure by about that much, and those from the blank were mostly more negative than the measured ones.", "threshold_shift_of_all_cells_V": {"mean": -0.426, "standard_error": 0.066, "cells": 126, "mean_from_the_stack_with_no_layer": -0.151}, "r2SCAN": {"vacuum_step_hafnia_less_silica_eV": -0.569, "slab_gap_eV": 4.036, "highest_filled_state_shares": {"O": 0.96, "Si": 0.0, "Hf": 0.04, "Th": 0.0, "Mg": 0.0}, "lowest_empty_state_shares": {"O": 0.49, "Si": 0.03, "Hf": 0.46, "Th": 0.01, "Mg": 0.0}, "threshold_shift_V": -1.075, "largest_force_left_eV_per_angstrom": 0.09, "dopants": {"Mg": {"effective_coordination_number": 3.96, "oxygen_bond_angstrom": 1.984, "share_of_its_oxygens_on_Si": 0.56, "share_of_its_oxygens_on_Hf": 0.33}, "Th": {"effective_coordination_number": 6.03, "oxygen_bond_angstrom": 2.356, "share_of_its_oxygens_on_Si": 0.58, "share_of_its_oxygens_on_Hf": 0.52}}, "Si_O_Si_bridges": 37, "oxygens_on_one_Si": 21, "O_O_bonds": 0}, "structure_from_the_learned_potentials": {"cell_angstrom": [10.5, 10.5, 29.0], "elements": "O Si Si O O Si Si O O Si O O Si O O O O O Si O O O O O O O O O Si O O Si O O O Si Si O O O Si O O O Si O O Si O O Si Si Si O Si O O O O Si O O Si Si Si O Si Si O O O O O O Hf O Hf Hf O O O O Hf Hf O Hf O O O O O O Hf Hf O O Hf Hf O O Hf O O Hf Hf O O O O Hf Hf O O Hf O O Hf O O O O O Hf O O Hf O Hf O Hf O O O O Hf O O O Hf O O O O Hf O Th O O O O O Th Mg Th Th O O Mg Th O Th O O O O O", "tags": "0111010000010110100011110101010100000000111101111010001110010101110110011122112221212211122212112211221222211112112111221212121112222212112211211111111111111111111111", "positions_angstrom": [[0.079, 10.281, 7.493], [10.12, 0.164, 14.086], [4.59, 5.742, 13.342], [0.841, 3.757, 9.651], [1.404, 2.57, 7.289], [6.417, 2.712, 8.844], [5.028, 10.358, 6.857], [2.867, 2.865, 5.179], [10.083, 4.404, 7.512], [9.795, 4.608, 5.901], [2.537, 8.238, 8.261], [6.49, 10.455, 10.734], [1.362, 2.436, 5.667], [5.552, 9.73, 13.117], [3.02, 3.396, 11.002], [9.0, 10.304, 5.334], [6.93, 5.766, 10.405], [5.268, 10.115, 8.436], [1.043, 3.939, 8.089], [8.203, 4.44, 5.55], [0.426, 9.047, 9.674], [5.57, 4.47, 13.336], [0.147, 6.706, 14.338], [1.333, 6.591, 9.902], [4.459, 1.349, 6.553], [9.509, 6.582, 11.094], [0.972, 0.906, 5.277], [4.875, 6.608, 11.853], [0.024, 10.211, 5.855], [4.417, 5.567, 9.399], [4.045, 9.175, 6.324], [3.777, 2.008, 10.547], [6.815, 3.069, 7.333], [0.403, 8.743, 5.334], [2.076, 5.134, 7.694], [9.358, 0.05, 8.545], [3.682, 5.298, 7.916], [0.218, 3.483, 5.14], [10.279, 6.094, 5.451], [7.656, 1.917, 5.214], [5.461, 6.466, 10.31], [1.155, 8.02, 12.063], [9.747, 4.332, 14.348], [2.678, 0.938, 10.103], [0.621, 7.326, 6.074], [5.809, 8.006, 9.835], [5.151, 6.908, 14.396], [6.484, 9.462, 9.431], [8.059, 9.389, 8.964], [2.228, 7.192, 5.863], [0.614, 6.677, 11.365], [4.264, 2.882, 6.025], [7.805, 0.562, 6.079], [8.265, 0.832, 7.624], [5.833, 0.456, 12.169], [4.947, 2.414, 9.381], [7.556, 2.704, 9.866], [6.435, 10.212, 6.075], [4.238, 3.925, 7.282], [3.276, 5.284, 16.697], [4.31, 6.599, 7.162], [8.48, 4.318, 11.946], [3.308, 7.849, 6.872], [1.411, 3.668, 11.157], [1.112, 7.834, 8.894], [9.785, 0.848, 9.892], [7.058, 3.302, 5.762], [8.133, 5.836, 11.542], [4.32, 4.42, 15.873], [5.545, 3.432, 5.145], [0.199, 7.421, 7.659], [0.634, 2.473, 11.907], [3.366, 3.551, 20.296], [4.389, 6.985, 20.226], [4.267, 3.658, 22.334], [0.385, 3.661, 23.808], [6.342, 6.249, 20.045], [3.475, 5.326, 19.475], [5.682, 5.413, 21.851], [3.152, 5.408, 22.046], [2.827, 0.157, 23.856], [6.828, 7.751, 18.792], [6.93, 1.907, 23.434], [8.68, 6.978, 18.306], [8.404, 5.409, 22.046], [6.931, 8.907, 23.434], [1.201, 0.531, 14.128], [2.091, 5.982, 15.823], [4.939, 9.875, 17.524], [8.076, 7.157, 23.858], [5.636, 3.661, 23.806], [5.68, 1.911, 21.849], [1.205, 5.019, 14.251], [1.682, 8.906, 23.436], [9.914, 9.426, 15.095], [0.253, 2.689, 19.434], [1.681, 5.407, 23.436], [4.268, 7.159, 22.335], [9.627, 7.344, 20.105], [5.712, 2.432, 17.229], [1.681, 1.908, 23.434], [0.385, 0.161, 23.808], [7.304, 2.43, 19.28], [9.518, 3.658, 22.334], [9.517, 7.16, 22.334], [0.385, 7.163, 23.81], [0.43, 1.912, 21.85], [4.41, 0.418, 19.865], [9.562, 0.124, 20.127], [0.28, 9.031, 19.744], [7.042, 3.978, 17.756], [3.154, 8.907, 22.046], [8.969, 3.413, 17.601], [9.158, 1.639, 18.758], [8.077, 0.157, 23.857], [1.76, 0.025, 20.004], [5.949, 1.005, 18.591], [7.662, 0.259, 17.93], [2.826, 7.155, 23.859], [3.153, 1.91, 22.045], [2.51, 4.573, 17.939], [8.403, 8.909, 22.046], [9.584, 2.868, 15.771], [2.827, 3.657, 23.86], [5.384, 4.843, 19.031], [9.517, 0.159, 22.333], [10.086, 1.153, 16.922], [2.03, 1.319, 15.915], [9.813, 8.748, 17.885], [4.266, 0.159, 22.333], [5.635, 0.162, 23.807], [0.432, 5.413, 21.852], [8.403, 1.909, 22.044], [5.634, 7.162, 23.81], [3.081, 10.002, 18.466], [0.432, 8.912, 21.85], [9.732, 10.433, 12.509], [1.861, 8.314, 18.63], [6.932, 5.407, 23.436], [5.682, 8.911, 21.851], [2.549, 1.46, 17.989], [7.929, 5.316, 19.263], [8.077, 3.657, 23.859], [1.977, 2.036, 19.931], [7.602, 6.751, 12.802], [5.665, 7.884, 16.651], [7.518, 3.684, 15.605], [9.141, 1.453, 14.381], [2.25, 9.82, 16.503], [1.142, 3.189, 15.502], [3.058, 5.326, 13.458], [5.499, 2.786, 14.796], [6.035, 7.946, 12.953], [0.901, 7.979, 16.251], [8.394, 6.061, 14.922], [7.074, 5.913, 16.887], [6.821, 1.563, 12.846], [8.747, 9.871, 16.613], [1.139, 10.276, 11.312], [9.798, 6.332, 16.787], [8.759, 2.154, 11.758], [3.985, 6.55, 17.484], [3.709, 1.608, 15.077], [4.514, 1.378, 11.841], [7.649, 8.264, 15.913], [1.009, 5.099, 11.964]]}, "structure_after_r2SCAN": {"cell_angstrom": [10.5, 10.5, 29.0], "elements": "O Si Si O O Si Si O O Si O O Si O O O O O Si O O O O O O O O O Si O O Si O O O Si Si O O O Si O O O Si O O Si O O Si Si Si O Si O O O O Si O O Si Si Si O Si Si O O O O O O Hf O Hf Hf O O O O Hf Hf O Hf O O O O O O Hf Hf O O Hf Hf O O Hf O O Hf Hf O O O O Hf Hf O O Hf O O Hf O O O O O Hf O O Hf O Hf O Hf O O O O Hf O O O Hf O O O O Hf O Th O O O O O Th Mg Th Th O O Mg Th O Th O O O O O", "tags": "0111010000010110100011110101010100000000111101111010001110010101110110011122112221212211122212112211221222211112112111221212121112222212112211211111111111111111111111", "positions_angstrom": [[0.079, 10.281, 7.493], [10.116, -0.22, 13.917], [4.656, 5.51, 13.272], [0.83, 3.672, 9.635], [1.404, 2.57, 7.289], [6.525, 2.683, 8.858], [5.028, 10.358, 6.857], [2.867, 2.865, 5.179], [10.083, 4.404, 7.512], [9.795, 4.608, 5.901], [2.537, 8.238, 8.261], [6.558, 10.436, 10.637], [1.362, 2.436, 5.667], [5.535, 9.613, 12.938], [3.117, 3.329, 10.838], [9.0, 10.304, 5.334], [6.998, 5.736, 10.304], [5.268, 10.115, 8.436], [1.043, 3.939, 8.089], [8.203, 4.44, 5.55], [0.462, 9.018, 9.706], [5.821, 4.393, 13.414], [0.168, 6.221, 14.109], [1.371, 6.549, 9.871], [4.459, 1.349, 6.553], [9.58, 6.497, 11.035], [0.972, 0.906, 5.277], [4.939, 6.443, 11.83], [0.024, 10.211, 5.855], [4.44, 5.544, 9.379], [4.045, 9.175, 6.324], [3.896, 1.93, 10.486], [6.815, 3.069, 7.333], [0.403, 8.743, 5.334], [2.076, 5.134, 7.694], [9.358, 0.05, 8.545], [3.682, 5.298, 7.916], [0.218, 3.483, 5.14], [10.279, 6.094, 5.451], [7.656, 1.917, 5.214], [5.511, 6.417, 10.278], [1.269, 7.883, 12.08], [9.835, 3.793, 14.181], [2.833, 0.803, 10.106], [0.621, 7.326, 6.074], [5.822, 7.968, 9.806], [5.011, 6.72, 14.35], [6.508, 9.411, 9.374], [8.086, 9.342, 8.9], [2.228, 7.192, 5.863], [0.679, 6.575, 11.354], [4.264, 2.882, 6.025], [7.805, 0.562, 6.079], [8.265, 0.832, 7.624], [5.918, 0.367, 12.072], [5.049, 2.339, 9.336], [7.645, 2.713, 9.904], [6.435, 10.212, 6.075], [4.238, 3.925, 7.282], [3.223, 4.817, 16.588], [4.31, 6.599, 7.162], [8.497, 4.322, 12.006], [3.308, 7.849, 6.872], [1.529, 3.581, 11.078], [1.118, 7.813, 8.899], [9.781, 0.865, 9.871], [7.058, 3.302, 5.762], [8.171, 5.803, 11.464], [4.279, 3.951, 15.779], [5.545, 3.432, 5.145], [0.199, 7.421, 7.659], [0.814, 2.42, 11.938], [3.471, 2.96, 20.106], [4.487, 6.416, 20.055], [4.383, 3.058, 22.146], [0.501, 3.061, 23.621], [6.438, 5.694, 19.888], [3.559, 4.757, 19.325], [5.798, 4.813, 21.664], [3.269, 4.808, 21.858], [2.943, -0.443, 23.669], [6.97, 7.198, 18.658], [7.047, 1.307, 23.247], [8.791, 6.387, 18.135], [8.52, 4.809, 21.859], [7.048, 8.307, 23.247], [1.219, 0.123, 13.925], [2.087, 5.525, 15.666], [4.982, 9.359, 17.362], [8.192, 6.557, 23.67], [5.752, 3.061, 23.619], [5.796, 1.311, 21.661], [1.254, 4.559, 14.072], [1.798, 8.306, 23.248], [9.903, 9.01, 14.872], [0.299, 2.122, 19.317], [1.798, 4.807, 23.249], [4.384, 6.559, 22.148], [9.771, 6.744, 19.906], [5.778, 1.921, 17.02], [1.797, 1.308, 23.247], [0.502, -0.439, 23.62], [7.336, 1.896, 19.117], [9.635, 3.058, 22.147], [9.634, 6.56, 22.147], [0.501, 6.563, 23.623], [0.547, 1.312, 21.663], [4.446, -0.129, 19.686], [9.628, -0.452, 19.945], [0.334, 8.477, 19.541], [7.105, 3.452, 17.604], [3.27, 8.307, 21.859], [9.039, 2.912, 17.507], [9.198, 1.098, 18.607], [8.193, -0.443, 23.669], [1.819, -0.54, 19.807], [5.984, 0.497, 18.412], [7.689, -0.27, 17.767], [2.942, 6.555, 23.671], [3.269, 1.31, 21.858], [2.464, 4.097, 17.828], [8.519, 8.309, 21.859], [9.696, 2.408, 15.698], [2.944, 3.057, 23.672], [5.475, 4.309, 18.844], [9.633, -0.441, 22.146], [10.132, 0.654, 16.784], [2.136, 0.858, 15.739], [9.814, 8.214, 17.68], [4.383, -0.441, 22.146], [5.751, -0.438, 23.619], [0.549, 4.813, 21.664], [8.52, 1.309, 21.857], [5.751, 6.562, 23.622], [3.118, 9.486, 18.242], [0.548, 8.312, 21.663], [9.764, 10.216, 12.318], [1.866, 7.816, 18.338], [7.048, 4.807, 23.248], [5.798, 8.311, 21.664], [2.605, 0.949, 17.807], [8.007, 4.76, 19.098], [8.194, 3.057, 23.671], [2.04, 1.467, 19.781], [7.628, 6.704, 12.719], [5.722, 7.335, 16.601], [7.605, 3.185, 15.464], [9.182, 1.062, 14.286], [2.309, 9.345, 16.254], [1.24, 2.716, 15.39], [3.19, 4.866, 13.33], [5.523, 2.469, 14.659], [6.065, 7.827, 13.063], [0.893, 7.542, 16.021], [8.371, 5.499, 14.657], [7.137, 5.4, 16.701], [6.96, 1.391, 12.795], [8.698, 9.333, 16.406], [1.31, 10.136, 11.374], [9.813, 5.83, 16.525], [8.9, 2.09, 11.775], [3.975, 6.033, 17.392], [3.785, 1.158, 14.861], [4.666, 1.418, 11.824], [7.59, 7.774, 15.593], [1.121, 4.999, 11.864]]}, "run_times": ["melt and quench of 2 cells with the learned potential PET-MAD, 64 runs (166 atoms): 3,061 to 6,061 s each on 4 vCPUs (AMD EPYC, Intel Xeon).", "r²SCAN relaxation, 127 runs (166 atoms): 162 to 914 s each on 16 vCPUs (AMD EPYC, Intel Xeon).", "HSE06 single point, 4 runs (166 atoms): 492 to 948 s each on 16 vCPUs (AMD EPYC, Intel Xeon)."]}